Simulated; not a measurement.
{"formula": "Bi3BO6", "space_group": "Pnma", "property": "spin–orbit splittings at the band edges", "method": {"name": "r²SCAN with spin–orbit coupling", "program": "dft", "known_error": "In our tests on 11 semiconductors with no atom heavier than tellurium, r²SCAN's split-off energies were typically 5% under the measured ones (in Carrier and Wei, arXiv:cond-mat/0403409), while its gaps are usually too narrow, and its spin splittings have had only one test against measurement (Sakano et al., arXiv:1205.3005)."}, "notes": ["The bands, and so the gap, were made self-consistent with spin–orbit coupling, with no atom moved.", "The crystal has an inversion, which with time reversal keeps every level twofold, so no band's spins are split.", "Coordinates of k are in the reciprocal axes of the conventional cell.", "The remaining notes are on the crystal's structure and ground state.", "With spin–orbit coupling a gap in r²SCAN is usually too narrow, so it needn't be nearer the real one than the gap without."], "caution": "The crystal's structure or ground state is in some doubt; see the notes after the results.", "values": {"r²SCAN_gap_without_the_coupling_eV": 2.58, "r²SCAN_gap_with_the_coupling_eV": 2.16, "valence_top_at": "Γ", "conduction_bottom_at": "near k = (0, 0, 0.29)", "valence_spin_splitting_meV": 0, "valence_spin_splitting_coefficient_α_eV_Å": 0, "conduction_spin_splitting_meV": 0, "conduction_spin_splitting_coefficient_α_eV_Å": 0}, "structure": {"cell": {"a": 13.12, "b": 9.633, "c": 4.695}, "sites": [["Bi", "4c", 0.0663, 0.25, -0.0211], ["Bi", "8d", 0.1359, 0.5555, 0.5333], ["B", "4c", 0.3033, 0.25, 0.5775], ["O", "4c", 0.3026, 0.25, 0.2725], ["O", "4c", 0.4112, 0.25, 0.7189], ["O", "8d", 0.0363, 0.0951, 0.2718], ["O", "8d", 0.2578, 0.1198, 0.6907]], "relaxed_in": "r²SCAN", "starting_structure": "a calculated one from the Alexandria database"}, "ground_state": {"method": "r²SCAN", "program": "dft", "energy_above_hull_meV_per_atom": 85, "magnetic_order": "none"}, "notes_on_the_results": {"notes": ["Without the coupling, neither edge is a threefold level that lies clear of the other bands, so no split-off energy is given.", "The remaining notes are on the crystal's structure and ground state.", "The ground state's band edges weren't searched for again with spin–orbit coupling, so its gap with that may be too wide.", "Without spin–orbit coupling, a wide gap in r²SCAN of an oxide of Bi is typically within about 10% of the measured edge of absorption."]}, "run_times": {"this_property": ["r²SCAN+SOC single point with band energies (40 atoms, 16 k-points, with a search for the band edges over many further k-points): 66 s on 16 vCPUs (Intel Xeon)."]}}